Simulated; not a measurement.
{"formula": "Cs2ReI4Cl2", "space_group": "C2/m", "property": "orbital make-up of the electronic states", "method": {"name": "r²SCAN+rVV10, with Löwdin's projections of the states", "program": "our DFT code", "known_error": "In our tests on 61 crystals, our DFT code and VASP agreed within 0.05 eV on a centre and 1 point on a share nine times in ten, but another choice of orbitals often changes a share by 10 to 60% of itself, and typically moves a centre by 0.1 eV, or by 0.3 for an early metal's d and 0.7 for a metal's p."}, "notes": ["Our DFT code projects the states on free atoms' orbitals, made orthogonal by Löwdin's method, and our own script averages over energy, so counts and shares are approximate.", "A shell's centre is the mean energy of the middle 80% of its filled states, over all its element's atoms, and its marks are the means around their 10% and 90% points. Its count includes its share of the bonds, so a formally empty shell has one too.", "Energies are from the valence-band top, and states are counted down to −12 eV, or −17 for Cs 5p, I 5p and Cl 3p. A shell may have gaps between its marks, so its centre is a mean and needn't be a level. Weight in a distant band can pull a mark far out, and the centre too.", "The shares of the highest filled and the lowest empty state are means over any states that are degenerate with them. Those within 0.3 eV can differ, since a flatter band nearby can outweigh that state.", "The rest of the states lies in shells that aren't named, such as most elements' outer s, or in no orbital, as between the atoms. Most metals' empty p shells aren't projected on, so their neighbours' counts and shares take in part of that weight.", "The empty d shell of Cs isn't projected on, so the other atoms' shares take in part of that weight.", "These states are calculated without spin–orbit coupling, which would split Cs 5p, I 5p and Re 5d.", "The remaining notes are on the crystal's structure and ground state.", "Without a U, the gap in r²SCAN+rVV10 of a compound with moments on an open d shell can be several times too narrow.", "With spin–orbit coupling a gap in r²SCAN+rVV10 is usually too narrow, so it needn't be nearer the real one than the gap without.", "The magnetic orders were compared without spin–orbit coupling, which is strong on Re, and can change which is lowest.", "r²SCAN+rVV10 can choose the wrong magnetic order, or give one to a crystal that really has none."], "values": {"filled_shells": {"Cs 5p": {"electrons_per_atom": 6.0, "centre_eV": -7.37, "lower_mark_eV": -7.4, "upper_mark_eV": -7.3}, "Re 5d": {"electrons_per_atom": 5.3, "centre_eV": -2.73, "lower_mark_eV": -4.3, "upper_mark_eV": -0.3}, "I 5p": {"electrons_per_atom": 5.4, "centre_eV": -1.64, "lower_mark_eV": -3.6, "upper_mark_eV": -0.5}, "Cl 3p": {"electrons_per_atom": 5.5, "centre_eV": -2.85, "lower_mark_eV": -4.6, "upper_mark_eV": -1.0}}, "shares_within_0.3_eV_of_the_valence_band_top_percent": {"I 5p": 59, "Re 5d": 30, "Cl 3p": 8, "the rest": 2}, "shares_within_0.3_eV_of_the_conduction_band_bottom_percent": {"Re 5d": 76, "I 5p": 13, "Cl 3p": 6, "the rest": 4}, "shares_of_the_highest_filled_state_percent": {"I 5p": 98, "Re 5d": 1}, "shares_of_the_lowest_empty_state_percent": {"Re 5d": 77, "I 5p": 17, "the rest": 5}}, "structure": {"cell": {"a": 10.78, "b": 11.277, "c": 7.792, "beta": 133.85}, "sites": [["Cs", "4h", 0, 0.2287, 0.5], ["Re", "2a", 0, 0, 0], ["I", "4g", 0, 0.2432, 0], ["I", "4i", 0.2686, 0, 0.4857], ["Cl", "4i", 0.1983, 0, 0.9596]], "relaxed_in": "r²SCAN+rVV10", "starting_structure": "a calculated one from the Alexandria database"}, "ground_state": {"method": "r²SCAN+rVV10", "program": "our DFT code", "energy_above_hull_meV_per_atom": 22, "magnetic_order": "antiferromagnetic"}, "notes_on_the_results": {"notes": ["The highest energy at which Cs 5p holds most of the states is −7.28 eV, and the next band begins 2.00 eV above that."]}, "run_times": {"this_property": ["Our DFT code, r²SCAN+rVV10 single point with density of states (18 atoms, 48 k-points, 245-point k-mesh for the density of states, spin-polarised): 2.1 min on 16 vCPUs (Intel Xeon)."]}}